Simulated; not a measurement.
{"material": "amorphous Si₀.₆Al₀.₄O₀.₇₂N₀.₇₂ on GaAs", "family": "amorphous insulators on silicon, germanium and other cubic channels", "design": {"channel": "GaAs", "host": "Si", "guest": "Al", "share": 0.4, "nitrogen": 0.5}, "what": "one cell of amorphous Si₀.₆Al₀.₄O₀.₇₂N₀.₇₂", "formula": "Al20N36O36Si30", "method": "Quenched from the melt with the learned potential PET-MAD, which also gave the vibrations, and relaxed with its cell in r²SCAN (our DFT code). The gap with vibrations is from one snapshot, so its difference from the gap at rest is noisy. A gap is at Γ. It passes over one filled level for every 20 anions, and up to as many empty ones that are spread over fewer than ten atoms. The optical permittivity is from r²SCAN in VASP.", "check_against_measurements": {"summary": "This method failed its check, against internal photoemission from one group on 12 channels and photoemission from seven groups on silicon. Between channels, a change in the insulator's conduction edge over the channel's valence edge was 0.68 eV off (root mean square), where 0.5 was allowed and predicting no change gives 0.70. A change of insulator was 0.69 eV off for electrons, against 0.64, and 0.87 for holes, against 0.92. Without silica, both were about twice as far off as predicting no change. Against internal photoemission, the conduction edges of insulators other than silica lay 0.5 eV too low on silicon, on average, and 0.5 eV too high on germanium. Barriers for holes were 0.7 eV too high on average, and Al₂O₃'s and HfO₂'s on silicon 0.9 to 2.3 eV too high. Nine of the alloy channels weren't compared, SiGe among them. The channel's gap, which the barrier for electrons subtracts, is unchecked, as are the density, the permittivity and the bonds.", "properties": {}}, "caveats": ["By our own rule, a cell is partly crystallised if its cations' strongest Bragg peak is over half a perfect crystal's. Glassy ones have 0.15 to 0.4 of it, and some lie between.", "The hybrid's gaps of these glasses can miss those of real films by about 2 eV either way. Silica's is 9.9 eV against a measured 8.9 (Afanas'ev and Stesmans, 2000)."], "quench_ps": 13.8, "partly_crystallised": false, "density_g_cm3": 2.446, "optical_permittivity_zz": 2.877, "gap_ev": {"r2scan": 3.903, "hse06": 4.808, "dielectric_dependent_pbe0": 6.421, "dielectric_dependent_pbe0_with_vibrations": 6.015}, "cations": {"Al": {"anions_around": 4.2, "median_bond_angstrom": 1.858}, "Si": {"anions_around": 4.067, "median_bond_angstrom": 1.701}}, "largest_force_left_ev_angstrom": 0.042, "structure_from_learned_potential": {"lattice_angstrom": [[11.889, 0.0, 0.0], [0.0, 11.889, 0.0], [0.0, 0.0, 11.889]], "sites_fractional": [["Si", 0.8941, 0.4631, 0.5479], ["N", 0.4688, 0.2452, 0.036], ["N", 0.5506, 0.1853, 0.7273], ["O", 0.1537, 0.0303, 0.6105], ["N", 0.5305, 0.7477, 0.4795], ["O", 0.6254, 0.3923, 0.7351], ["N", 0.3, 0.1736, 0.2193], ["Si", 0.1575, 0.4869, 0.1936], ["N", 0.7258, 0.5384, 0.8217], ["O", 0.0605, 0.4828, 0.9336], ["O", 0.9879, 0.7131, 0.4651], ["N", 0.5926, 0.8742, 0.9724], ["N", 0.6406, 0.3597, 0.3653], ["N", 0.1719, 0.052, 0.8456], ["Si", 0.3349, 0.5019, 0.6547], ["N", 0.4659, 0.5113, 0.4415], ["Si", 0.4653, 0.8751, 0.4696], ["Al", 0.5974, 0.7893, 0.3387], ["Si", 0.6834, 0.9244, 0.6197], ["Si", 0.0615, 0.6041, 0.9931], ["O", 0.1301, 0.2522, 0.5925], ["Si", 0.6614, 0.5877, 0.1654], ["Si", 0.406, 0.3229, 0.9318], ["Al", 0.8835, 0.0961, 0.5494], ["Si", 0.5256, 0.3119, 0.6771], ["Si", 0.6267, 0.4415, 0.8706], ["Al", 0.624, 0.2331, 0.2888], ["O", 0.3841, 0.6404, 0.9555], ["N", 0.6319, 0.9775, 0.743], ["Al", 0.9137, 0.1421, 0.322], ["Al", 0.5156, 0.0558, 0.6566], ["Al", 0.3867, 0.7711, 0.6667], ["O", 0.7793, 0.9878, 0.542], ["O", 0.1208, 0.2506, 0.9168], ["Si", 0.8583, 0.7094, 0.123], ["Si", 0.528, 0.9955, 0.259], ["Al", 0.0083, 0.6329, 0.5894], ["N", 0.8877, 0.6705, 0.2573], ["O", 0.4883, 0.7848, 0.7788], ["O", 0.2491, 0.5141, 0.2893], ["Si", 0.2913, 0.0092, 0.5755], ["N", 0.0297, 0.4738, 0.5853], ["Al", 0.6725, 0.0459, 0.4265], ["N", 0.6743, 0.2577, 0.154], ["Si", 0.8072, 0.9337, 0.2339], ["O", 0.4068, 0.6254, 0.6193], ["Al", 0.3844, 0.7705, 0.8933], ["N", 0.8893, 0.4151, 0.4033], ["O", 0.2825, 0.7694, 0.7756], ["N", 0.1634, 0.3627, 0.1311], ["Si", 0.5206, 0.3808, 0.433], ["Al", 0.6006, 0.0927, 0.8392], ["O", 0.5478, 0.3026, 0.5441], ["Al", 0.1445, 0.2183, 0.1834], ["Al", 0.3692, 0.1757, 0.3546], ["N", 0.4774, 0.0298, 0.1257], ["O", 0.7653, 0.7322, 0.4435], ["N", 0.0111, 0.2409, 0.2693], ["O", 0.6672, 0.1269, 0.96], ["Si", 0.1538, 0.1283, 0.9669], ["O", 0.3649, 0.0533, 0.6858], ["O", 0.3984, 0.3235, 0.3843], ["Al", 0.3214, 0.4619, 0.4028], ["Si", 0.4779, 0.9511, 0.0033], ["N", 0.4828, 0.4427, 0.8903], ["O", 0.9449, 0.0955, 0.6814], ["N", 0.8093, 0.8502, 0.1158], ["O", 0.0971, 0.1137, 0.0869], ["Si", 0.6829, 0.3965, 0.1157], ["Al", 0.7979, 0.6346, 0.9201], ["O", 0.4202, 0.3998, 0.6794], ["O", 0.0119, 0.1065, 0.4588], ["O", 0.2978, 0.4153, 0.9594], ["N", 0.9284, 0.6541, 0.0106], ["O", 0.1054, 0.6842, 0.6821], ["Si", 0.1383, 0.1386, 0.512], ["O", 0.5744, 0.4884, 0.1276], ["O", 0.3666, 0.8759, 0.9879], ["Al", 0.6337, 0.8303, 0.8054], ["N", 0.6401, 0.5784, 0.5895], ["Si", 0.0133, 0.3601, 0.3387], ["N", 0.274, 0.1065, 0.4662], ["N", 0.4648, 0.8883, 0.3281], ["Si", 0.617, 0.2321, 0.0264], ["O", 0.0288, 0.4778, 0.2623], ["N", 0.7905, 0.168, 0.4282], ["O", 0.2945, 0.1162, 0.0002], ["Si", 0.8903, 0.7483, 0.3779], ["N", 0.6753, 0.3574, 0.9733], ["Si", 0.7405, 0.6843, 0.5738], ["O", 0.3554, 0.2438, 0.8355], ["N", 0.7716, 0.4878, 0.1775], ["Al", 0.1463, 0.3762, 0.9817], ["N", 0.6711, 0.9404, 0.295], ["Si", 0.7071, 0.8119, 0.0182], ["O", 0.6184, 0.6723, 0.2591], ["O", 0.1338, 0.6846, 0.907], ["N", 0.7083, 0.7929, 0.6594], ["N", 0.7178, 0.6694, 0.0594], ["N", 0.8521, 0.5955, 0.609], ["O", 0.8872, 0.878, 0.334], ["O", 0.465, 0.0392, 0.8919], ["O", 0.1274, 0.3541, 0.4139], ["Si", 0.7222, 0.4908, 0.677], ["Al", 0.3291, 0.0975, 0.8412], ["Si", 0.3634, 0.5237, 0.8951], ["Al", 0.8819, 0.5175, 0.2732], ["O", 0.858, 0.0562, 0.221], ["Al", 0.0758, 0.0726, 0.7347], ["N", 0.5679, 0.9744, 0.5306], ["N", 0.2554, 0.4623, 0.5464], ["Si", 0.3815, 0.1451, 0.1075], ["O", 0.1335, 0.5945, 0.1109], ["N", 0.7885, 0.3841, 0.5989], ["Si", 0.1881, 0.6653, 0.7849], ["Si", 0.1351, 0.3888, 0.5477], ["Al", 0.7596, 0.3241, 0.4554], ["O", 0.7571, 0.7798, 0.8872], ["N", 0.5316, 0.1203, 0.3377], ["Si", 0.5175, 0.6135, 0.5231], ["N", 0.2766, 0.547, 0.778], ["N", 0.3501, 0.8793, 0.557]]}, "structure_after_r2scan": {"lattice_angstrom": [[11.64, 0.308, -0.243], [0.308, 12.02, 0.091], [-0.243, 0.091, 11.962]], "sites_fractional": [["Si", 0.893, 0.4564, 0.5507], ["N", 0.4752, 0.246, 0.0366], ["N", 0.5558, 0.1842, 0.7253], ["O", 0.1512, 0.0413, 0.5985], ["N", 0.5255, 0.7443, 0.4773], ["O", 0.6389, 0.3839, 0.743], ["N", 0.3008, 0.1769, 0.2136], ["Si", 0.1532, 0.4778, 0.194], ["N", 0.7306, 0.532, 0.8273], ["O", 0.0653, 0.4989, 0.9221], ["O", 0.9854, 0.6965, 0.4716], ["N", 0.5878, 0.8742, 0.9673], ["N", 0.6383, 0.3605, 0.3596], ["N", 0.1755, 0.0741, 0.8311], ["Si", 0.3343, 0.5053, 0.6559], ["N", 0.4615, 0.5105, 0.4443], ["Si", 0.4621, 0.876, 0.4687], ["Al", 0.5976, 0.7842, 0.3408], ["Si", 0.6876, 0.9236, 0.6219], ["Si", 0.0656, 0.6106, 0.9939], ["O", 0.1333, 0.2433, 0.6169], ["Si", 0.6576, 0.5856, 0.1644], ["Si", 0.4114, 0.327, 0.9308], ["Al", 0.8801, 0.0984, 0.5422], ["Si", 0.5373, 0.3128, 0.6774], ["Si", 0.6361, 0.4356, 0.8748], ["Al", 0.6408, 0.2247, 0.2991], ["O", 0.3906, 0.6443, 0.9521], ["N", 0.6365, 0.9757, 0.7441], ["Al", 0.9117, 0.1404, 0.3151], ["Al", 0.5174, 0.0588, 0.6548], ["Al", 0.3779, 0.7745, 0.6643], ["O", 0.7803, 0.9887, 0.5442], ["O", 0.1158, 0.2682, 0.9034], ["Si", 0.8575, 0.7028, 0.1284], ["Si", 0.5262, 0.9951, 0.2573], ["Al", 0.0032, 0.622, 0.5985], ["N", 0.8864, 0.6609, 0.2632], ["O", 0.4863, 0.7847, 0.7749], ["O", 0.2451, 0.499, 0.2929], ["Si", 0.2889, 0.0169, 0.5704], ["N", 0.0302, 0.4647, 0.5939], ["Al", 0.6664, 0.0385, 0.4254], ["N", 0.6826, 0.253, 0.1622], ["Si", 0.8069, 0.9263, 0.2368], ["O", 0.3938, 0.6295, 0.613], ["Al", 0.3861, 0.7752, 0.8903], ["N", 0.8902, 0.4054, 0.4085], ["O", 0.2761, 0.7716, 0.7731], ["N", 0.1537, 0.3622, 0.1223], ["Si", 0.5229, 0.3813, 0.4319], ["Al", 0.6059, 0.0895, 0.8416], ["O", 0.5647, 0.3087, 0.5463], ["Al", 0.1394, 0.2179, 0.1712], ["Al", 0.372, 0.179, 0.351], ["N", 0.4766, 0.029, 0.1217], ["O", 0.7568, 0.7272, 0.4418], ["N", 0.0086, 0.2374, 0.2624], ["O", 0.674, 0.1239, 0.9636], ["Si", 0.1524, 0.1436, 0.9515], ["O", 0.3659, 0.0615, 0.6798], ["O", 0.399, 0.3219, 0.3913], ["Al", 0.3192, 0.4574, 0.4111], ["Si", 0.4725, 0.9556, 0.9983], ["N", 0.4891, 0.442, 0.8905], ["O", 0.941, 0.12, 0.6709], ["N", 0.8064, 0.8439, 0.1198], ["O", 0.0932, 0.1242, 0.0676], ["Si", 0.6838, 0.3917, 0.1236], ["Al", 0.7976, 0.6291, 0.925], ["O", 0.433, 0.4086, 0.6778], ["O", 0.006, 0.1184, 0.4529], ["O", 0.3023, 0.4229, 0.9621], ["N", 0.9288, 0.6537, 0.0163], ["O", 0.0904, 0.683, 0.6932], ["Si", 0.1377, 0.1562, 0.4997], ["O", 0.5714, 0.4888, 0.1254], ["O", 0.3608, 0.8843, 0.9771], ["Al", 0.6322, 0.8294, 0.8025], ["N", 0.6342, 0.5789, 0.597], ["Si", 0.0124, 0.3457, 0.3436], ["N", 0.2757, 0.1166, 0.4614], ["N", 0.4631, 0.8938, 0.3288], ["Si", 0.6278, 0.2288, 0.0321], ["O", 0.0335, 0.465, 0.2757], ["N", 0.7801, 0.1661, 0.4164], ["O", 0.2954, 0.1327, 0.9936], ["Si", 0.8868, 0.7375, 0.3814], ["N", 0.6844, 0.3524, 0.9824], ["Si", 0.7321, 0.6813, 0.5743], ["O", 0.3583, 0.2568, 0.8303], ["N", 0.7718, 0.4833, 0.1821], ["Al", 0.1473, 0.3854, 0.9737], ["N", 0.6709, 0.9347, 0.2958], ["Si", 0.7046, 0.8082, 0.0181], ["O", 0.6129, 0.6721, 0.2546], ["O", 0.1401, 0.6922, 0.9152], ["N", 0.7107, 0.7907, 0.6583], ["N", 0.716, 0.6664, 0.0612], ["N", 0.8477, 0.5871, 0.6113], ["O", 0.8888, 0.8655, 0.339], ["O", 0.4655, 0.046, 0.8885], ["O", 0.1215, 0.3131, 0.437], ["Si", 0.7258, 0.4883, 0.6821], ["Al", 0.3302, 0.1131, 0.8321], ["Si", 0.3692, 0.5275, 0.8973], ["Al", 0.8822, 0.5108, 0.2805], ["O", 0.8608, 0.0447, 0.2243], ["Al", 0.0831, 0.1181, 0.7152], ["N", 0.5657, 0.9724, 0.5311], ["N", 0.2526, 0.4538, 0.5505], ["Si", 0.3838, 0.1517, 0.1036], ["O", 0.1334, 0.59, 0.116], ["N", 0.789, 0.382, 0.5998], ["Si", 0.1856, 0.6701, 0.791], ["Si", 0.138, 0.3773, 0.5647], ["Al", 0.7555, 0.3228, 0.4601], ["O", 0.7547, 0.7734, 0.8894], ["N", 0.5347, 0.1192, 0.3348], ["Si", 0.5088, 0.6132, 0.5236], ["N", 0.2782, 0.5508, 0.7782], ["N", 0.3461, 0.8846, 0.554]]}, "run_times": ["r²SCAN and HSE06 on the channel's crystal in our DFT code (8 atoms): 46 s on 16 vCPUs (Intel Xeon).", "melt, quench and vibrations of the glass with PET-MAD, 6 runs (122 atoms): 2,355 to 3,455 s each on 4 vCPUs (AMD EPYC).", "r²SCAN relaxation of the glass in our DFT code, 6 runs (122 atoms): 114 to 512 s each on 16 vCPUs (AMD EPYC, Intel Xeon).", "levels of the glass in our DFT code, once with HSE06 and twice with dielectric-dependent PBE0, 6 runs (122 atoms): 150 to 488 s each on 16 vCPUs (AMD EPYC, Intel Xeon).", "melt and quench of the insulator on the channel with PET-MAD, 10 runs (261 atoms): 711 to 1,678 s each on 16 vCPUs (AMD EPYC, Intel Xeon).", "r²SCAN relaxation of the stack in our DFT code, 10 runs (261 atoms): 189 to 531 s each on 16 vCPUs (AMD EPYC, Intel Xeon)."]}